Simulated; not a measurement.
{"material": "amorphous SiO₂/largely crystalline HfO₂ with an oxide layer of 50% Ca and 50% Zr", "family": "dipole layers between amorphous silica and largely crystalline hafnia", "design": {"dopant": "Zr", "codopant": "Ca", "share": 50}, "added_cations_1e14_per_cm2": {"Ca": 3.63, "Zr": 3.63}, "method": "Learned potentials made this structure. NEP89 quenched the two films, and PET-MAD relaxed them, and then, with every mass set to 25 u, melted the middle of the stack at 5000 K, held it at 3200 K for 4.5 ps, cooled it to 1400 K in 9 ps and then to 100 K, and relaxed it. r²SCAN at 500 eV (PAW, Γ point, dipole correction) then relaxed it for up to 12 steps, towards 0.12 eV/Å. Atoms tagged 0 stayed where the potentials put them, and those tagged 2 moved as one body. The undoped stacks' and crystalline oxides' values were calculated beforehand in the DFT code, with the same PAW files. A threshold shift is the vacuum step of a blank, which is the same stack with a layer of HfO₂, less this stack's.", "check_against_measurements": "This method missed its check: for six elements, differences between mean shifts were 0.32 V off, where 0.25 was allowed and predicting no change gives 0.44. That supports a large change's direction, and not its size. The other quantities are unchecked. No measured shift was compared for Ca. No measured shift was compared for Zr.", "limits": "There is no silicon channel, gate metal or fixed charge, and the layer was put at the interface by hand. The potentials have no explicit long-range electrostatics. PET-MAD's energies favour large dipoles more than r²SCAN's do, so it probably exaggerates differences between layers. The slab's free faces can set its gap. The melt's height is fixed by an assumed volume for each oxide, which the added thickness mostly repeats.", "note": "This is one small glass. Its step scatters from glass to glass by 0.6 to 1.2 V, depending on the layer, so only the mean of many is a prediction. A state's shares are as the DFT code divides it among the atoms, and another division would give other shares.", "zero_of_the_shifts": "The blank only adds HfO₂ to HfO₂, which should shift nothing, yet its vacuum step lies 0.26 ± 0.05 V from that of the stack with no layer, for an unknown cause. So the zero of these shifts is unsure by about that much, and those from the blank were mostly more negative than the measured ones.", "threshold_shift_of_all_cells_V": {"mean": -0.482, "standard_error": 0.075, "cells": 127, "mean_from_the_stack_with_no_layer": -0.213}, "r2SCAN": {"vacuum_step_hafnia_less_silica_eV": -0.995, "slab_gap_eV": 4.344, "highest_filled_state_shares": {"O": 0.95, "Si": 0.0, "Hf": 0.05, "Zr": 0.0, "Ca": 0.0}, "lowest_empty_state_shares": {"O": 0.4, "Si": 0.03, "Hf": 0.05, "Zr": 0.5, "Ca": 0.02}, "threshold_shift_V": -0.344, "largest_force_left_eV_per_angstrom": 0.104, "dopants": {"Ca": {"effective_coordination_number": 4.72, "oxygen_bond_angstrom": 2.392, "share_of_its_oxygens_on_Si": 0.69, "share_of_its_oxygens_on_Hf": 0.5}, "Zr": {"effective_coordination_number": 4.99, "oxygen_bond_angstrom": 2.057, "share_of_its_oxygens_on_Si": 0.53, "share_of_its_oxygens_on_Hf": 0.47}}, "Si_O_Si_bridges": 39, "oxygens_on_one_Si": 18, "O_O_bonds": 0}, "structure_from_the_learned_potentials": {"cell_angstrom": [10.5, 10.5, 29.0], "elements": "O Si O O O O Si O O O Si O O O Si O O Si O Si O Si O O O Si O Si Si O Si Si O O O O Si O O O O O Si O O O O O Si Si Si Si O O O O O O O O Si O O Si Si Si O O Si O Si O Hf O O O Hf Hf Hf O O O Hf Hf O O O Hf Hf O O Hf O O O O Hf O O Hf Hf Hf O O O O O O Hf O Hf O O O O O Hf O Hf Hf O Hf O Hf O O O O O O Hf O Hf O O O O O Hf Hf O O O O O O Zr Ca Zr Ca O O O O O O O Ca Zr Ca O Zr O O", "tags": "10101111011001011011101010001011110111000010000100101010010000010110110022222221112212211212111112211222112221112121212121212121221122121211121111111111111111111111", "positions_angstrom": [[8.194, 0.716, 11.067], [9.276, 6.598, 8.773], [1.896, 0.08, 10.92], [2.996, 5.014, 5.056], [9.009, 2.992, 10.068], [8.352, 8.528, 11.031], [1.953, 1.585, 14.896], [0.108, 0.3, 12.772], [1.563, 6.036, 6.786], [8.719, 6.183, 10.216], [1.229, 1.121, 12.012], [9.256, 2.443, 7.34], [2.486, 1.594, 8.78], [8.097, 9.87, 13.187], [8.118, 1.306, 7.229], [6.018, 9.67, 11.52], [7.4, 3.368, 13.042], [5.619, 5.34, 8.327], [4.247, 0.928, 10.823], [3.054, 0.473, 9.833], [1.686, 0.062, 15.398], [3.418, 9.474, 7.31], [2.146, 1.708, 13.246], [8.483, 7.932, 8.254], [5.652, 1.346, 12.967], [4.455, 5.193, 5.758], [5.246, 6.572, 5.396], [1.819, 4.564, 6.123], [7.633, 0.601, 16.863], [4.248, 5.209, 7.416], [4.838, 0.136, 12.127], [0.083, 3.439, 10.165], [0.911, 5.648, 13.455], [0.39, 4.816, 10.948], [0.328, 7.123, 8.719], [8.194, 6.456, 12.817], [7.625, 9.796, 11.661], [2.668, 7.379, 14.6], [0.644, 3.569, 8.627], [4.739, 2.2, 7.473], [10.146, 8.079, 6.345], [4.772, 8.794, 6.734], [8.915, 7.102, 11.548], [6.522, 4.073, 7.807], [7.016, 1.912, 6.195], [3.622, 9.763, 8.912], [6.17, 6.789, 7.854], [6.474, 2.628, 10.727], [5.922, 2.996, 6.716], [5.887, 7.631, 6.481], [7.762, 1.936, 10.069], [8.675, 8.676, 6.829], [4.821, 6.048, 16.601], [8.685, 10.321, 6.877], [0.778, 2.357, 11.103], [0.257, 4.085, 6.02], [2.465, 3.141, 6.644], [8.935, 4.817, 15.33], [2.119, 8.528, 7.163], [7.323, 1.287, 8.644], [10.026, 3.853, 7.473], [3.101, 0.407, 6.577], [5.366, 3.873, 5.456], [6.063, 2.802, 12.292], [0.922, 7.451, 7.226], [1.034, 5.969, 11.863], [0.065, 7.287, 11.748], [9.201, 5.213, 7.874], [1.824, 6.002, 14.734], [5.324, 5.464, 9.913], [3.167, 1.871, 7.324], [7.318, 8.254, 5.991], [9.692, 2.352, 22.415], [8.337, 9.356, 23.875], [3.086, 5.852, 23.885], [8.337, 5.851, 23.877], [9.705, 5.851, 22.408], [7.035, 4.099, 23.514], [9.705, 9.353, 22.406], [9.482, 5.895, 20.357], [5.882, 8.885, 14.398], [1.806, 2.354, 19.666], [1.79, 7.601, 23.515], [7.042, 7.602, 23.506], [3.379, 2.141, 15.519], [8.278, 0.616, 21.925], [5.887, 2.354, 23.943], [4.694, 7.476, 15.161], [8.364, 7.48, 19.714], [3.029, 4.094, 21.934], [2.788, 4.763, 14.993], [1.782, 0.604, 23.522], [4.41, 5.585, 20.262], [3.953, 7.544, 18.555], [7.348, 5.492, 18.983], [9.135, 9.361, 20.218], [5.147, 9.282, 18.366], [0.634, 2.352, 23.944], [5.558, 4.1, 22.13], [5.559, 2.048, 18.781], [2.84, 4.111, 19.681], [4.452, 5.852, 22.412], [0.309, 4.099, 22.132], [5.897, 5.857, 23.935], [7.376, 6.936, 15.566], [9.588, 2.312, 20.328], [3.041, 7.604, 21.931], [5.556, 0.606, 22.13], [4.44, 2.353, 22.422], [2.361, 4.033, 17.62], [2.747, 0.641, 19.833], [7.262, 2.66, 19.54], [5.898, 9.35, 23.936], [4.05, 0.628, 18.264], [5.567, 7.604, 22.118], [8.913, 0.67, 17.886], [7.035, 0.605, 23.514], [9.778, 4.204, 17.981], [4.452, 9.354, 22.414], [9.252, 6.611, 16.32], [3.078, 2.355, 23.903], [2.561, 7.728, 19.888], [8.279, 4.093, 21.926], [8.719, 4.11, 19.689], [0.645, 5.856, 23.939], [1.631, 9.459, 19.224], [3.086, 9.355, 23.886], [4.266, 2.328, 20.317], [0.308, 0.606, 22.131], [3.027, 0.616, 21.936], [5.432, 6.016, 18.61], [4.091, 9.392, 20.295], [1.784, 4.099, 23.521], [8.329, 2.354, 23.894], [4.383, 8.95, 16.493], [0.319, 7.603, 22.122], [6.462, 7.833, 19.052], [8.292, 7.604, 21.921], [8.349, 0.751, 19.854], [0.676, 4.018, 16.673], [9.431, 7.582, 18.041], [0.644, 9.349, 23.938], [1.852, 5.873, 19.739], [5.889, 4.052, 15.168], [4.837, 3.923, 18.194], [3.789, 9.952, 13.109], [7.758, 8.99, 14.945], [4.744, 0.303, 15.238], [7.312, 5.139, 14.239], [0.217, 9.654, 17.212], [9.736, 8.305, 15.421], [6.397, 1.655, 16.896], [8.33, 0.532, 15.406], [2.612, 6.181, 11.568], [0.783, 5.986, 16.022], [4.79, 3.792, 12.303], [6.472, 0.21, 19.303], [8.931, 1.533, 13.545], [4.228, 3.97, 16.15], [1.613, 9.2, 13.558], [5.322, 6.315, 13.425], [4.526, 5.628, 11.738], [6.944, 9.604, 16.885], [0.674, 2.507, 15.373]]}, "structure_after_r2SCAN": {"cell_angstrom": [10.5, 10.5, 29.0], "elements": "O Si O O O O Si O O O Si O O O Si O O Si O Si O Si O O O Si O Si Si O Si Si O O O O Si O O O O O Si O O O O O Si Si Si Si O O O O O O O O Si O O Si Si Si O O Si O Si O Hf O O O Hf Hf Hf O O O Hf Hf O O O Hf Hf O O Hf O O O O Hf O O Hf Hf Hf O O O O O O Hf O Hf O O O O O Hf O Hf Hf O Hf O Hf O O O O O O Hf O Hf O O O O O Hf Hf O O O O O O Zr Ca Zr Ca O O O O O O O Ca Zr Ca O Zr O O", "tags": "10101111011001011011101010001011110111000010000100101010010000010110110022222221112212211212111112211222112221112121212121212121221122121211121111111111111111111111", "positions_angstrom": [[8.258, 0.709, 11.031], [9.276, 6.598, 8.773], [1.892, 0.039, 10.888], [2.996, 5.014, 5.056], [8.996, 3.015, 10.05], [8.426, 8.533, 11.029], [2.014, 1.474, 14.841], [0.131, 0.234, 12.772], [1.563, 6.036, 6.786], [8.74, 6.184, 10.224], [1.226, 1.068, 11.988], [9.256, 2.443, 7.34], [2.486, 1.594, 8.78], [8.073, 9.888, 13.165], [8.118, 1.306, 7.229], [6.062, 9.684, 11.433], [7.44, 3.308, 12.989], [5.619, 5.34, 8.327], [4.238, 0.925, 10.822], [3.054, 0.47, 9.829], [1.782, -0.059, 15.319], [3.418, 9.474, 7.31], [2.178, 1.652, 13.195], [8.483, 7.932, 8.254], [5.678, 1.295, 12.954], [4.455, 5.193, 5.758], [5.246, 6.572, 5.396], [1.819, 4.564, 6.123], [7.702, 0.42, 16.831], [4.248, 5.209, 7.416], [4.87, 0.103, 12.09], [0.078, 3.413, 10.164], [0.935, 5.568, 13.456], [0.392, 4.776, 10.963], [0.328, 7.123, 8.719], [8.244, 6.48, 12.838], [7.666, 9.802, 11.627], [2.722, 7.285, 14.575], [0.644, 3.569, 8.627], [4.739, 2.2, 7.473], [10.146, 8.079, 6.345], [4.772, 8.794, 6.734], [8.96, 7.101, 11.554], [6.522, 4.073, 7.807], [7.016, 1.912, 6.195], [3.622, 9.763, 8.912], [6.17, 6.789, 7.854], [6.469, 2.582, 10.709], [5.922, 2.996, 6.716], [5.887, 7.631, 6.481], [7.78, 1.929, 10.066], [8.675, 8.676, 6.829], [4.901, 5.884, 16.576], [8.685, 10.321, 6.877], [0.752, 2.302, 11.082], [0.257, 4.085, 6.02], [2.465, 3.141, 6.644], [9.0, 4.694, 15.272], [2.119, 8.528, 7.163], [7.323, 1.287, 8.644], [10.026, 3.853, 7.473], [3.101, 0.407, 6.577], [5.366, 3.873, 5.456], [6.082, 2.746, 12.278], [0.922, 7.451, 7.226], [1.056, 5.918, 11.872], [0.111, 7.254, 11.758], [9.201, 5.213, 7.874], [1.883, 5.904, 14.719], [5.341, 5.426, 9.912], [3.167, 1.871, 7.324], [7.318, 8.254, 5.991], [9.73, 2.124, 22.377], [8.375, 9.128, 23.838], [3.124, 5.624, 23.848], [8.375, 5.623, 23.839], [9.743, 5.623, 22.371], [7.073, 3.871, 23.477], [9.742, 9.125, 22.369], [9.538, 5.67, 20.314], [5.915, 8.744, 14.365], [1.879, 2.139, 19.59], [1.828, 7.373, 23.478], [7.08, 7.374, 23.469], [3.44, 2.019, 15.462], [8.316, 0.388, 21.888], [5.925, 2.126, 23.906], [4.752, 7.323, 15.149], [8.436, 7.26, 19.673], [3.066, 3.866, 21.897], [2.883, 4.683, 14.926], [1.82, 0.376, 23.485], [4.494, 5.36, 20.226], [4.029, 7.336, 18.527], [7.424, 5.288, 18.921], [9.193, 9.141, 20.19], [5.215, 9.078, 18.345], [0.672, 2.124, 23.907], [5.595, 3.872, 22.093], [5.616, 1.854, 18.737], [2.914, 3.898, 19.623], [4.49, 5.624, 22.375], [0.347, 3.871, 22.094], [5.935, 5.629, 23.897], [7.42, 6.81, 15.539], [9.637, 2.088, 20.286], [3.079, 7.376, 21.893], [5.594, 0.378, 22.093], [4.478, 2.125, 22.384], [2.405, 3.882, 17.559], [2.815, 0.433, 19.785], [7.307, 2.444, 19.522], [5.936, 9.122, 23.899], [4.119, 0.422, 18.216], [5.605, 7.376, 22.081], [8.97, 0.46, 17.867], [7.073, 0.377, 23.476], [9.83, 3.977, 17.949], [4.49, 9.126, 22.377], [9.304, 6.496, 16.256], [3.116, 2.127, 23.866], [2.631, 7.515, 19.846], [8.317, 3.865, 21.889], [8.771, 3.888, 19.652], [0.683, 5.628, 23.902], [1.709, 9.251, 19.167], [3.124, 9.127, 23.849], [4.32, 2.11, 20.277], [0.346, 0.378, 22.094], [3.065, 0.388, 21.898], [5.504, 5.817, 18.578], [4.149, 9.18, 20.256], [1.822, 3.871, 23.484], [8.367, 2.126, 23.857], [4.442, 8.774, 16.479], [0.357, 7.375, 22.084], [6.538, 7.627, 19.006], [8.33, 7.376, 21.884], [8.393, 0.531, 19.83], [0.714, 3.882, 16.637], [9.494, 7.413, 17.996], [0.682, 9.121, 23.9], [1.934, 5.662, 19.701], [5.955, 3.934, 15.114], [4.876, 3.724, 18.144], [3.843, 9.867, 13.057], [7.8, 8.864, 14.868], [4.768, 0.144, 15.236], [7.363, 5.053, 14.208], [0.282, 9.489, 17.17], [9.784, 8.178, 15.354], [6.469, 1.478, 16.858], [8.423, 0.377, 15.391], [2.625, 6.151, 11.567], [0.854, 5.867, 16.016], [4.797, 3.723, 12.293], [6.52, 0.012, 19.254], [8.986, 1.505, 13.596], [4.291, 3.838, 16.099], [1.663, 9.103, 13.478], [5.397, 6.204, 13.399], [4.539, 5.563, 11.742], [7.004, 9.429, 16.819], [0.729, 2.373, 15.334]]}, "run_times": ["melt and quench of 2 cells with the learned potential PET-MAD, 64 runs (164 atoms): 1,963 to 5,732 s each on 4 vCPUs (AMD EPYC, Intel Xeon).", "r²SCAN relaxation, 127 runs (164 atoms): 104 to 916 s each on 16 vCPUs (AMD EPYC, Intel Xeon).", "HSE06 single point, 4 runs (164 atoms): 477 to 692 s each on 16 vCPUs (AMD EPYC, Intel Xeon)."]}